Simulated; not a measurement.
{"formula": "TiNiPt3", "space_group": "C2/m", "property": "magnetic ground state among collinear orders", "method": {"name": "r²SCAN", "program": "dft", "known_error": "On metals of V to Ni other than oxides and halides in our tests, it told rightly whether a magnet has a net moment or is an antiferromagnet in 82 of 96, made strong magnets' net moments 14% too large on average, and gave moments to 13 of 22 that have no magnetic order. Its competing phases and elements may have used any of our builds. Put on one zero, their energies agreed within 0.13 meV per atom in nine of ten, but about one magnetic run in fifty ended in another state."}, "notes": ["The moments are spins alone, and a site's is that within a sphere whose radius is about 0.4 of its atom's shortest bond.", "A label such as Pt1 counts that element's sites, in the structure's order.", "The values with spin–orbit coupling rest on a further run, with no atom moved and the spins started along c. All the others leave it out.", "Moments that are too large can reverse the polarisation's sign, as they do in iron.", "In our tests r²SCAN made most magnetic metals' net moments too large, a few by over half. A weak moment can be several times too large, and even a large one may not be real."], "caution": "Some of these results are doubtful; see the notes after them.", "structure": {"cell": {"a": 13.907, "b": 3.837, "c": 5.447, "beta": 99.78}, "sites": [["Ti", "4i", 0.1064, 0, 0.0555], ["Ni", "4i", 0.3013, 0, 0.6517], ["Pt", "4i", 0.1101, 0, 0.5453], ["Pt", "4i", 0.2967, 0, 0.155], ["Pt", "4i", 0.4954, 0, 0.7519]], "relaxed_in": "r²SCAN", "starting_structure": "a calculated one from the Alexandria database"}, "values": {"magnetic_order": "ferromagnetic", "kind_of_order_is_decided_in_this_method": true, "net_moment_μB_per_formula_unit": 0.77, "magnetisation_T": 0.13, "site_moments_μB": {"Ti": -0.09, "Ni": 0.68, "Pt1": 0.13, "Pt2": 0.09, "Pt3": 0.06}, "spin_polarisation_at_fermi_level_percent": -44, "with_spin_orbit": {"sizes_of_spin_moments_μB": {"Ni": 0.65}, "net_spin_moment_μB_per_formula_unit": 0.76}, "without_it_on_the_same_k_points": {"sizes_of_spin_moments_μB": {"Ni": 0.7}, "net_spin_moment_μB_per_formula_unit": 0.81}, "list_of_orders": [{"order": "parallel spins", "energy_meV_per_magnetic_atom": 0}, {"order": "spins opposed in all of the Ni–Ni pairs at 2.77 Å, none at 4.69 Å and all at 6.03 Å", "energy_meV_per_magnetic_atom": 5.0}, {"order": "spins opposed in none of the Ni–Ni pairs at 2.77 Å, half at 4.69 Å and half at 6.03 Å", "energy_meV_per_magnetic_atom": 6.2}, {"order": "spins opposed in all of the Ni–Ni pairs at 2.77 Å, all at 4.69 Å and all at 6.03 Å", "energy_meV_per_magnetic_atom": 6.8}]}, "ground_state": {"method": "r²SCAN", "program": "dft", "energy_above_hull_meV_per_atom": 74}, "notes_on_the_results": {"notes": ["By their coarse meshes of k-points, the list's energies can be several meV off.", "The polarisation is averaged over about 0.1 eV, and is negative since it favours the minority spin.", "This is the lowest state found from 14 collinear starts. The list's distances and energies, per Ni, are from rougher runs with fewer k-points, on the structure relaxed from parallel spins. With the two compared states relaxed and with the full k-points, the best other state lies 4.1 meV per Ni higher. The list leaves out further states, from +8.3 up."]}}